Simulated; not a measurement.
{"formula": "Cs3Ti2Br9", "space_group": "Cmc2_1", "property": "band gap", "method": {"name": "HSE06, without phonons or spin–orbit coupling", "program": "dft", "known_error": "In our tests on 44 magnetic insulators of 3d metals, HSE06 missed the measured gap, mostly an edge of absorption, by 0.7 eV on average, and was usually too wide."}, "notes": ["HSE06 can hold up moments and open a false gap in a compound that is really a metal, as many with one d electron or a mixed valence are.", "Coordinates of k are in the reciprocal axes of the conventional cell.", "The remaining notes are on the crystal's structure and ground state.", "r²SCAN+U+rVV10 can choose the wrong magnetic order, or give one to a crystal that really has none.", "A U can give moments to a compound with one d electron that really has none, as it does the metal SrVO₃, and VO₂, whose ions really pair.", "With a U, an order of the d orbitals can distort a crystal far more than it really does."], "caution": "The crystal's structure or ground state is in some doubt; see the notes after the results.", "values": {"band_gap_eV": 2.31, "gap_type": "direct", "valence_top_at": "zone-boundary point k = (0, 1, 0)", "conduction_bottom_at": "zone-boundary point k = (0, 1, 0)", "least_direct_gap_eV": 2.31, "sizes_of_the_largest_moments_within_atomic_spheres_μB": {"Ti": 0.85}}, "structure": {"cell": {"a": 7.521, "b": 13.164, "c": 18.818}, "sites": [["Cs", "4a", 0, 0.0057, 0], ["Cs", "4a", 0, 0.3275, 0.3277], ["Cs", "4a", 0, 0.3349, 0.6737], ["Ti", "4a", 0, 0.3378, 0.0942], ["Ti", "4a", 0, 0.3404, 0.9084], ["Br", "4a", 0, 0.1726, 0.1634], ["Br", "4a", 0, 0.1762, 0.8384], ["Br", "4a", 0, 0.4966, 0.0029], ["Br", "8b", 0.2359, 0.2592, 0.0003], ["Br", "8b", 0.2435, 0.4216, 0.8378], ["Br", "8b", 0.2497, 0.4141, 0.1628]], "relaxed_in": "r²SCAN+U+rVV10 (U = 1.4 eV on Ti)", "starting_structure": "a calculated one from the Materials Cloud three-dimensional crystals database, as copied in the data set Massive Atomic Diversity"}, "ground_state": {"method": "r²SCAN+U+rVV10", "program": "dft", "energy_above_hull_meV_per_atom": 0, "band_gap_eV": 1.51, "magnetic_order": "ferromagnetic", "kind_of_order_is_decided_in_this_method": false}, "notes_on_the_results": {"notes": ["Both edges belong to the majority spin.", "The remaining notes are on the crystal's structure and ground state.", "The crystal's relaxation began in space group P6_3/mmc with 28 atoms in the primitive cell, and didn't keep that symmetry.", "The magnetic order is undecided, since the lowest states are too close to rank with confidence.", "The gap depends on the order: in r²SCAN+U+rVV10 and on the same k-points, another state, with opposed spins and no net moment, has a gap that is 0.06 eV wider."]}, "run_times": {"this_property": ["HSE06 single point with band energies (28 atoms, 9 k-points, bands at 5 k-points, spin-polarised): 2.5 min on 32 vCPUs (AMD EPYC)."]}}